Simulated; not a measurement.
{"formula": "La4Bi2PTe", "space_group": "P2/m", "property": "electric field gradients and quadrupole couplings", "method": {"name": "r²SCAN+rVV10", "program": "dft", "known_error": "In our tests on 74 crystals, 83 quadrupole couplings of various elements lay typically 10% from the measured ones, and within 25% four times in five, though small ones can be far off."}, "notes": ["The gradients are for atoms at rest. Vzz is the tensor's principal value of largest size. A coupling is the size of eQVzz/h, for the isotope's tabulated quadrupole moment Q (Stone, IAEA, INDC(NDS)-0833, 2021, and for Bi arXiv:2503.19488). A site's number counts its element's sites in the structure's order. The gradients are calculated with harder PAW data than usual, which can change the gradients at elements other than Bi by about a tenth.", "Spin–orbit coupling is left out, which can move the gradients at and beside Bi and Te. In our tests it moved some heavy elements' by next to nothing, and Bi's in Bi₂Se₃ by over half."], "caution": "Some of these results are doubtful; see the notes after them.", "values": {"sites": {"La1": {"Vzz_1e21_V_per_m2": 1.98, "asymmetry": 0.29, "isotope": "139La", "quadrupole_coupling_size_MHz": 9.85, "highest_NQR_line_MHz": 2.09}, "La2": {"Vzz_1e21_V_per_m2": -2.06, "asymmetry": 0.26, "isotope": "139La", "quadrupole_coupling_size_MHz": 10.3, "highest_NQR_line_MHz": 2.18}, "Bi1": {"Vzz_1e21_V_per_m2": 3.86, "asymmetry": 0.38, "Vzz_axis": "at 45° to its shortest bond (to La)", "isotope": "209Bi", "quadrupole_coupling_size_MHz": 39.4, "highest_NQR_line_MHz": 6.49}, "Bi2": {"Vzz_1e21_V_per_m2": 5.85, "asymmetry": 0.15, "Vzz_axis": "at 73° to its shortest bond (to La)", "isotope": "209Bi", "quadrupole_coupling_size_MHz": 59.7, "highest_NQR_line_MHz": 9.94}, "P": {"Vzz_1e21_V_per_m2": -0.51, "asymmetry": 0.23}, "Te": {"Vzz_1e21_V_per_m2": -3.03, "asymmetry": 0.03}}}, "structure": {"cell": {"a": 7.866, "b": 4.542, "c": 7.911, "beta": 109.33}, "sites": [["La", "2m", 0.2669, 0, 0.7684], ["La", "2n", 0.2586, 0.5, 0.2383], ["Bi", "1a", 0, 0, 0], ["Bi", "1f", 0, 0.5, 0.5], ["P", "1e", 0.5, 0.5, 0], ["Te", "1g", 0.5, 0, 0.5]], "relaxed_in": "r²SCAN+rVV10", "starting_structure": "a calculated one from the Alexandria database"}, "ground_state": {"method": "r²SCAN+rVV10", "program": "dft", "energy_above_hull_meV_per_atom": 51, "magnetic_order": "none"}, "notes_on_the_results": {"notes": ["By Löwdin's projections, Bi1's p orbital along the axis of Vzz holds 1.27 electrons, and the two across it 1.27 each on average; Bi2's p orbital along the axis of Vzz holds 1.29 electrons, and the two across it 1.29 each on average. These counts move charge from anions to cations, so they compare only between sites with like neighbours, and to about 0.03 electron. In our tests an imbalance of under 0.2 electron followed the gradient poorly.", "At La1, La2, P and Te, a coarser mesh of k-points may change the gradient by up to a quarter, or by 0.04 × 10²¹ V/m² where it is small."]}, "run_times": {"this_property": ["r²SCAN+rVV10 single point with electric field gradients, 2 runs (8 atoms, 800 eV cutoff): 91 s (686 k-points) and 2.0 min (1,458 k-points) on 16 vCPUs (AMD EPYC).", "r²SCAN+rVV10 single point (8 atoms, 336 k-points): 20 s on 16 vCPUs (AMD EPYC).", "Together these used 61 vCPU-minutes."]}}